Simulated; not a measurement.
{"guest": "H", "face": "Mo₃Si(110)", "about": "H on the face and between the atoms under it. That bears on whether it gathers at the face of a growing film of Mo3Si, or is buried in it. The face was cut from the crystal with a = 4.89 Å, with Si outermost.", "coverage": "1 H atom in the cell, or 1.5 on each nm²", "method": "Plane-wave PAW DFT in VASP 6.6.1, with its usual datasets at 450 eV. rev-vdW-DF2 made the structures, from the proposals of the learned potential PET-MAD. RPBE, BEEF-vdW and r²SCAN+rVV10 are single points on those, with all lengths scaled to each one's own lattice. The face is an ideal one, in a small cell with no other defect, and energies are electronic unless they say otherwise. The slab is Mo36Si16, 10.1 Å thick with its lowest 16 atoms held, in a cell of 0.68 nm² by 23.9 Å. Its k-mesh is 3×3 for structures and 4×4 shifted for energies, which are extrapolated from a Gaussian smearing of 0.2 eV, and have a dipole correction. The slab's runs have no spin, and each state was tested for a magnet from one start in rev-vdW-DF2. Against rev-vdW-DF2's, lengths are +0.8% in RPBE, +0.4% in BEEF-vdW, -0.2% in r²SCAN+rVV10. A depth is measured from the surface that a ball of radius 4 Å traces as it rolls over the film's nuclei. An atom is on the face where that is negative, shallow down to 2.15 Å, and deep from there to 4.3 Å.", "search": "PET-MAD relaxed 224 starts of the atom, on the face and under it, and found 27 minima that leave the other atoms on their sites. DFT relaxed the lowest few of each zone, and also started in up to three shallow holes where PET-MAD has no minimum. A zone's state is the lowest that ended there. Any structure in which whole planes of the film had slid was set aside, even if lower, since these values are for the unfaulted film. PET-MAD then tried 95 bands between near minima, and 48 pushes of the atom. A top is the highest saddle that DFT converged on the lowest route that was found between two states, and was followed down on both sides. A route may begin at any site on the face whose depth is less than −0.8 Å, since moves along the face are taken to be easier. A lower state or route may exist, and a hop this near the face needn't have the bulk's barrier.", "known_errors": ["Our check against measurements, mostly quoted ones, had only lone atoms in pure metals, with no halogen and only two on a lattice site. It added the interstitials' zero-point energies. For the deepest H's energy against the enthalpy of solution in the bulk, in 14 cases (H), rev-vdW-DF2 was off by a mean 0.11 eV (24% of their mean size), and by 21% in the changes between them, which met our mark. The first figure is 42% in RPBE, 52% in BEEF-vdW and 23% in r²SCAN+rVV10. For the face's state against the deepest, beside the enthalpy of segregation, in 15 cases (C, S, Si and H), rev-vdW-DF2 was off by a mean 0.29 eV (23% of their mean size), and by 56% in the changes between them, which missed our mark. The first figure is 25% in RPBE, 25% in BEEF-vdW and 30% in r²SCAN+rVV10. Those on a lattice site were off by 0.70 eV (50%) and 0.75 eV (79%), against measurements that we had marked beforehand as weak.", "For the barriers against measured ones, most of which are of diffusion in the bulk and were set beside the inner hop's, in 15 cases (C, H, N and O), rev-vdW-DF2 was off by a mean 0.24 eV (18% of their mean size), and by 34% in the changes between them, which missed our mark. The first figure is 17% in RPBE, 19% in BEEF-vdW and 19% in r²SCAN+rVV10.", "In random samples, the differences between a case's states and tops moved by a mean 0.01 eV (1% of their mean size) and at most 0.10 eV, in 174 cases, with two more k-points each way in rev-vdW-DF2. Lone atoms' formation energies then moved by a mean 0.01 eV (1% of their mean size) and at most 0.14 eV, in 171 cases. The Bader charges' grid wasn't tested.", "Our DFT code, a second code with its own datasets, differed on the energies between states and tops by a mean 0.02 eV (1% of their mean size) and at most 0.14 eV, in 122 cases, and in r²SCAN+rVV10 by a mean 0.02 eV (1% of their mean size) and at most 0.15 eV, in 122 cases. It didn't repeat the formation energies.", "On lattice sites, a larger slab moved those differences in rev-vdW-DF2 by a mean 0.11 eV (13% of their mean size) and at most 0.53 eV, in 18 cases, and the formation energies by a mean 0.09 eV (5% of their mean size) and at most 0.59 eV, in 20 cases.", "Between the atoms, a larger slab moved those differences in rev-vdW-DF2 by a mean 0.08 eV (4% of their mean size) and at most 0.37 eV, in 9 cases, and the formation energies by a mean 0.05 eV (4% of their mean size) and at most 0.20 eV, in 9 cases.", "With three times the starts, on the same potential, 1 of 119 states and 1 of 15 tops were new or over 0.05 eV lower."], "states": {"on the face": {"formation_energy_eV": {"from": "½ H2, in the gas", "rev-vdW-DF2": -0.09, "RPBE": 0.05, "BEEF-vdW": 0.06, "r²SCAN+rVV10": -0.08, "range": "0.15 eV, of values near zero", "signs": "differ"}, "in_rev-vdW-DF2": {"depth_Å": -1.73, "height_over_the_clean_face's_outermost_atoms_Å": 1.27, "nearest_neighbours_Å": {"Mo": [1.73]}, "bader_charge_e": -0.29, "largest_move_of_a_film_atom_Å": 0.15, "strain_energy_of_the_film_without_its_guests_on_the_structures_mesh_eV": 0.13, "wavenumbers_cm-1": "466 483 1749", "it_and_its_neighbours_Å": "H 0.00 0.00 1.27; Mo -0.01 0.00 -0.46"}}, "shallow": {"formation_energy_eV": {"from": "½ H2, in the gas", "rev-vdW-DF2": 0.69, "RPBE": 0.82, "BEEF-vdW": 0.88, "r²SCAN+rVV10": 0.71, "range": "0.19 eV, 25% of their mean size", "signs": "agree"}, "energy_over_that_on_the_face_eV": {"rev-vdW-DF2": 0.78, "RPBE": 0.77, "BEEF-vdW": 0.82, "r²SCAN+rVV10": 0.79, "range": "0.05 eV, 6% of their mean size", "signs": "agree"}, "in_rev-vdW-DF2": {"depth_Å": 0.72, "height_over_the_clean_face's_outermost_atoms_Å": -1.28, "nearest_neighbours_Å": {"Mo": [1.82, 1.82, 1.85, 1.85]}, "bader_charge_e": -0.41, "largest_move_of_a_film_atom_Å": 0.12, "strain_energy_of_the_film_without_its_guests_on_the_structures_mesh_eV": 0.22, "wavenumbers_cm-1": "1152 1195 1631", "it_and_its_neighbours_Å": "H 0.00 0.00 -1.28; Mo 0.12 -1.65 -0.52; Mo -0.12 1.65 -0.52; Mo -1.36 -0.59 -2.39; Mo 1.36 0.59 -2.39"}}, "deep": {"formation_energy_eV": {"from": "½ H2, in the gas", "rev-vdW-DF2": 0.92, "RPBE": 1.03, "BEEF-vdW": 1.09, "r²SCAN+rVV10": 0.93, "range": "0.17 eV, 17% of their mean size", "signs": "agree"}, "energy_over_that_on_the_face_eV": {"rev-vdW-DF2": 1.02, "RPBE": 0.98, "BEEF-vdW": 1.03, "r²SCAN+rVV10": 1.02, "range": "0.05 eV, 5% of their mean size", "signs": "agree"}, "in_rev-vdW-DF2": {"depth_Å": 3.68, "height_over_the_clean_face's_outermost_atoms_Å": -4.11, "nearest_neighbours_Å": {"Mo": [1.79, 1.81, 1.81, 1.83]}, "bader_charge_e": -0.46, "largest_move_of_a_film_atom_Å": 0.09, "strain_energy_of_the_film_without_its_guests_on_the_structures_mesh_eV": 0.22, "wavenumbers_cm-1": "1240 1269 1829", "it_and_its_neighbours_Å": "H 0.00 0.00 -4.11; Mo -1.46 1.03 -4.05; Mo 0.02 -1.56 -5.01; Mo 1.48 0.50 -5.01; Mo 0.11 -0.07 -2.28"}}}, "barriers": {"rates": "By transition-state theory for one atom, at kT/h over the highest in free energy of the top and the two states, with no tunnelling or count of equivalent paths. Only that atom vibrates, harmonically and as in rev-vdW-DF2, with modes under 50 cm⁻¹ raised to that. At a top it has the two modes across its own motion.", "°C": [200, 300, 400], "from the face to the shallow state": {"route": "PET-MAD's route has 1 saddle. DFT tried the tops of 3 routes.", "inward": {"barrier_eV": {"rev-vdW-DF2": 0.91, "RPBE": 0.9, "BEEF-vdW": 0.95, "r²SCAN+rVV10": 0.93, "range": "0.05 eV, 5% of their mean size"}, "rev-vdW-DF2_zero_point_change_to_the_top_eV": 0.03, "rev-vdW-DF2_prefactor_at_300_°C_per_s": "6.0e+12", "log10_rate_constant_per_s": {"rev-vdW-DF2": [2.8, 4.5, 5.8], "RPBE": [2.8, 4.6, 5.8], "BEEF-vdW": [2.4, 4.2, 5.5], "r²SCAN+rVV10": [2.5, 4.3, 5.6], "range": [0.4, 0.4, 0.3]}}, "outward": {"barrier_eV": {"rev-vdW-DF2": 0.13, "RPBE": 0.13, "BEEF-vdW": 0.13, "r²SCAN+rVV10": 0.14, "range": "0.01 eV, 8% of their mean size"}, "rev-vdW-DF2_zero_point_change_to_the_top_eV": -0.05, "rev-vdW-DF2_prefactor_at_300_°C_per_s": "1.1e+13", "log10_rate_constant_per_s": {"rev-vdW-DF2": [12.2, 12.4, 12.5], "RPBE": [12.1, 12.3, 12.5], "BEEF-vdW": [12.1, 12.3, 12.5], "r²SCAN+rVV10": [12.0, 12.2, 12.4], "range": [0.2, 0.2, 0.1]}}, "top_in_rev-vdW-DF2": {"depth_Å": 0.37, "height_over_the_clean_face's_outermost_atoms_Å": -0.93, "nearest_neighbours_Å": {"Mo": [1.79, 1.79, 1.82], "Si": [1.99]}, "bader_charge_e": -0.45, "largest_move_of_a_film_atom_Å": 0.2, "strain_energy_of_the_film_without_its_guests_on_the_structures_mesh_eV": 0.32, "wavenumbers_cm-1": "1332 1817", "it_and_its_neighbours_Å": "H 0.00 0.00 -0.93; Mo 0.60 -1.64 -0.56; Mo 0.32 1.72 -0.53; Mo -0.96 -0.53 -2.39; Si -1.74 0.05 0.05"}, "minima_on_its_two_sides_in_rev-vdW-DF2": {"outer": {"is": "on the face", "depth_Å": -0.05, "eV_against_the_top_on_the_structures_mesh": -0.08}, "inner": {"is": "shallow", "depth_Å": 0.72, "eV_against_the_top_on_the_structures_mesh": -0.13}}}, "from the shallow state to the deep state": {"route": "PET-MAD's route has 10 saddles, of which DFT tried the highest 4. DFT tried the tops of 2 routes.", "inward": {"no_single_barrier_or_rate": "In rev-vdW-DF2 on the structures' mesh, the route passes a minimum 0.70 eV under this state, at a depth of -1.5 Å, from which it has to climb 1.32 eV. That minimum would hold the atom, and the top's height wouldn't give the time that this way takes.", "top_over_this_state_eV": {"rev-vdW-DF2": 0.62, "RPBE": 0.6, "BEEF-vdW": 0.61, "r²SCAN+rVV10": 0.64, "range": "0.04 eV, 6% of their mean size"}}, "outward": {"no_single_barrier_or_rate": "In rev-vdW-DF2 on the structures' mesh, the route passes a minimum 0.93 eV under this state, at a depth of -1.5 Å, from which it has to climb 0.83 eV. That minimum would hold the atom, and the top's height wouldn't give the time that this way takes.", "top_over_this_state_eV": {"rev-vdW-DF2": 0.38, "RPBE": 0.39, "BEEF-vdW": 0.39, "r²SCAN+rVV10": 0.41, "range": "0.03 eV, 8% of their mean size"}}, "top_in_rev-vdW-DF2": {"depth_Å": 2.9, "height_over_the_clean_face's_outermost_atoms_Å": -3.75, "nearest_neighbours_Å": {"Si": [1.73], "Mo": [1.77, 1.78]}, "bader_charge_e": -0.55, "largest_move_of_a_film_atom_Å": 0.22, "strain_energy_of_the_film_without_its_guests_on_the_structures_mesh_eV": 0.32, "wavenumbers_cm-1": "1361 1764", "it_and_its_neighbours_Å": "H 0.00 0.00 -3.75; Si -1.61 -0.01 -3.13; Mo 0.72 1.58 -4.10; Mo 0.75 -1.57 -4.13"}, "minima_on_its_two_sides_in_rev-vdW-DF2": {"outer": {"is": "deep", "depth_Å": 2.4, "eV_against_the_top_on_the_structures_mesh": -0.23}, "inner": {"is": "deep", "depth_Å": 3.38, "eV_against_the_top_on_the_structures_mesh": -0.16}}}}, "run_times": ["rev-vdW-DF2 single points on a crystal at several volumes in VASP (8 atoms): 710 s on 16 vCPUs (AMD EPYC).", "RPBE single points on a crystal at several volumes in VASP (8 atoms): 120 s on 16 vCPUs (AMD EPYC).", "BEEF-vdW single points on a crystal at several volumes in VASP (8 atoms): 517 s on 16 vCPUs (Intel Xeon).", "r²SCAN+rVV10 single points on a crystal at several volumes in VASP (8 atoms): 455 s on 16 vCPUs (AMD EPYC).", "a search with the learned potential PET-MAD, 6 runs (52 to 53 atoms): 13 to 1,708 s each on 16 vCPUs (AMD EPYC, Intel Xeon).", "rev-vdW-DF2 relaxation of a slab in VASP, with the learned potential PET-MAD choosing the steps, 16 runs (52 to 53 atoms): 652 to 1,863 s each on 16 vCPUs (AMD EPYC, Intel Xeon).", "rev-vdW-DF2 single point on a slab in VASP, with Bader's charges by critic2, 8 runs (52 to 53 atoms): 532 to 885 s each on 16 vCPUs (AMD EPYC, Intel Xeon).", "RPBE, BEEF-vdW and r²SCAN+rVV10 single points on a slab in VASP, 6 runs (52 to 53 atoms): 1,701 to 3,995 s each on 16 vCPUs (AMD EPYC, Intel Xeon).", "rev-vdW-DF2 test for spin in VASP (52 atoms): 1,137 s on 16 vCPUs (AMD EPYC).", "rev-vdW-DF2 test for spin, force constants of a guest, and single point without it in VASP, 5 runs (53 atoms): 2,479 to 4,295 s each on 16 vCPUs (AMD EPYC).", "rev-vdW-DF2 search for a saddle in VASP, with the learned potential PET-MAD choosing the steps, 8 runs (53 atoms): 1,090 to 2,435 s each on 16 vCPUs (AMD EPYC, Intel Xeon).", "rev-vdW-DF2 relaxations from a saddle's two sides in VASP, with the learned potential PET-MAD choosing the steps, 2 runs (53 atoms): 1,609 to 2,617 s each on 16 vCPUs (AMD EPYC, Intel Xeon).", "rev-vdW-DF2 band between two minima in VASP, with the learned potential PET-MAD choosing the steps (53 atoms): 5,734 s on 32 vCPUs (Intel Xeon).", "rev-vdW-DF2 relaxation of a molecule, and its single points in four functionals, in VASP (2 atoms): 132 s on 16 vCPUs (AMD EPYC)."]}